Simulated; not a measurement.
{"formula": "ZnCr5S8", "space_group": "I-4m2", "property": "orbital make-up of the electronic states", "method": {"name": "r²SCAN, with Löwdin's projections of the states", "program": "our DFT code", "known_error": "In our tests on 61 crystals, our DFT code and VASP agreed within 0.05 eV on a centre and 1 point on a share nine times in ten, but another choice of orbitals often changes a share by 10 to 60% of itself, and typically moves a centre by 0.1 eV, or by 0.3 for an early metal's d and 0.7 for a metal's p."}, "notes": ["Our DFT code projects the states on free atoms' orbitals, made orthogonal by Löwdin's method, and our own script averages over energy, so counts and shares are approximate.", "A shell's centre is the mean energy of the middle 80% of its filled states, over all its element's atoms, and its marks are the means around their 10% and 90% points. Its count includes its share of the bonds, so a formally empty shell has one too.", "In our tests against measurement (in arXiv:1505.05245 and arXiv:2007.11150), r²SCAN put the d states of Zn and Cd 1.6 to 3.2 eV too high.", "Energies are from the valence-band top, and states are counted down to −17 eV. A shell may have gaps between its marks, so its centre is a mean and needn't be a level. Weight in a distant band can pull a mark far out, and the centre too.", "The shares of the highest filled and the lowest empty state are means over any states that are degenerate with them. Those within 0.3 eV can differ, since a flatter band nearby can outweigh that state.", "The rest of the states lies in shells that aren't named, such as most elements' outer s, or in no orbital, as between the atoms. Most metals' empty p shells aren't projected on, so their neighbours' counts and shares take in part of that weight.", "The remaining notes are on the crystal's structure and ground state.", "r²SCAN can choose the wrong magnetic order, or give one to a crystal that really has none."], "caution": "The crystal's structure or ground state is in some doubt; see the notes after the results.", "values": {"filled_shells": {"Zn 3d": {"electrons_per_atom": 10.0, "centre_eV": -7.3, "lower_mark_eV": -7.5, "upper_mark_eV": -6.5}, "Cr 3d": {"electrons_per_atom": 4.7, "centre_eV": -2.61, "lower_mark_eV": -5.7, "upper_mark_eV": -1.0}, "S 3p": {"electrons_per_atom": 4.8, "centre_eV": -3.67, "lower_mark_eV": -5.7, "upper_mark_eV": -1.7}}, "shares_within_0.3_eV_of_the_valence_band_top_percent": {"Cr 3d": 51, "S 3p": 42, "the rest": 6}, "shares_within_0.3_eV_of_the_conduction_band_bottom_percent": {"Cr 3d": 64, "S 3p": 25, "the rest": 10}, "shares_of_the_highest_filled_state_percent": {"S 3p": 54, "Cr 3d": 39, "Zn 3d": 1, "the rest": 6}, "shares_of_the_lowest_empty_state_percent": {"Cr 3d": 70, "S 3p": 19, "the rest": 12}, "other_spins_edge_below_the_valence_band_top_eV": 1.12, "other_spins_edge_above_the_conduction_band_bottom_eV": 0.57, "top_and_bottom_have_opposite_spins": false}, "structure": {"cell": {"a": 7.228, "c": 9.652}, "sites": [["Zn", "2a", 0, 0, 0], ["Cr", "2c", 0, 0.5, 0.25], ["Cr", "8i", 0.2506, 0, 0.3755], ["S", "8i", 0.2195, 0, 0.6263], ["S", "8i", 0.2746, 0, 0.1282]], "relaxed_in": "r²SCAN", "starting_structure": "a calculated one from the Alexandria database"}, "ground_state": {"method": "r²SCAN", "program": "our DFT code", "energy_above_hull_meV_per_atom": 19, "magnetic_order": "ferromagnetic"}, "notes_on_the_results": {"notes": ["The remaining notes are on the crystal's structure and ground state.", "The crystal's relaxation began in space group F-43m with 14 atoms in the primitive cell, and didn't keep that symmetry.", "The gap depends on the magnetic order: on the k-points of the final runs in r²SCAN, an order with opposed spins at +6.9 meV per Cr has a gap about 0.5 eV wider than the given order's.", "Calculated moments can open a gap as narrow as this crystal's in one that is really a metal, as r²SCAN's do in TaSe₂, though a real gap may also be wider."]}, "run_times": {"this_property": ["Our DFT code, r²SCAN single point with density of states (28 atoms, 48 k-points, 384-point k-mesh for the density of states, spin-polarised): 2.8 min on 16 vCPUs (AMD EPYC)."]}}